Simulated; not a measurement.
{"formula": "Sc3Ru4Al", "space_group": "Pmmm", "property": "orbital make-up of the electronic states", "method": {"name": "r²SCAN, with Löwdin's projections of the states", "program": "our DFT code", "known_error": "In our tests on 61 crystals, our DFT code and VASP agreed within 0.05 eV on a centre and 1 point on a share nine times in ten, but another choice of orbitals often changes a share by 10 to 60% of itself, and typically moves a centre by 0.1 eV, or by 0.3 for an early metal's d and 0.7 for a metal's p."}, "notes": ["Our DFT code projects the states on free atoms' orbitals, made orthogonal by Löwdin's method, and our own script averages over energy, so counts and shares are approximate.", "A shell's centre is the mean energy of the middle 80% of its filled states, over all its element's atoms, and its marks are the means around their 10% and 90% points. Its count includes its share of the bonds, so a formally empty shell has one too.", "Energies are from the Fermi level, and states are counted down to −12 eV, or −17 for Sc 3d and Al 3p. A shell may have gaps between its marks, so its centre is a mean and needn't be a level. Weight in a distant band can pull a mark far out, and the centre too.", "Densities of states are of both spins, and are converged to about 5%, except beside narrow peaks and in dips. Those at the Fermi level are averaged over about 0.1 eV, so beside a steep edge they take in its tail.", "The rest of the states lies in shells that aren't named, such as most elements' outer s, or in no orbital, as between the atoms. Most metals' empty p shells aren't projected on, so their neighbours' counts and shares take in part of that weight.", "The d shell of Sc is wide enough to take in part of the neighbours' states, so its weight in the filled states and at the Fermi level can be too high."], "structure": {"cell": {"a": 3.178, "b": 4.399, "c": 8.884}, "sites": [["Sc", "1a", 0, 0, 0], ["Sc", "2r", 0, 0.5, 0.2589], ["Ru", "1f", 0.5, 0.5, 0], ["Ru", "1h", 0.5, 0.5, 0.5], ["Ru", "2s", 0.5, 0, 0.2633], ["Al", "1c", 0, 0, 0.5]], "relaxed_in": "r²SCAN", "starting_structure": "a calculated one from the Alexandria database"}, "values": {"filled_shells": {"Sc 3d": {"electrons_per_atom": 1.8, "centre_eV": -1.93, "lower_mark_eV": -3.5, "upper_mark_eV": -0.5}, "Ru 4d": {"electrons_per_atom": 7.6, "centre_eV": -1.78, "lower_mark_eV": -3.3, "upper_mark_eV": -0.5}, "Al 3p": {"electrons_per_atom": 2.1, "centre_eV": -3.02, "lower_mark_eV": -5.2, "upper_mark_eV": -0.7}}, "states_at_the_fermi_level_per_eV_per_atom": 0.79, "mean_states_per_eV_per_atom_in_ranges_from_the_fermi_level": {"−1.5 to 0 eV": 1.41, "−0.3 to 0 eV": 0.97, "0 to 0.3 eV": 0.62, "0 to 1.5 eV": 0.33}, "shares_at_the_fermi_level_percent": {"Ru 4d": 67, "Sc 3d": 15, "Al 3p": 4, "the rest": 14}, "states_at_the_fermi_level_per_eV_per_atom_of_its_element": {"Sc 3d": 0.31, "Ru 4d": 1.06, "Al 3p": 0.25}}, "ground_state": {"method": "r²SCAN", "program": "our DFT code", "energy_above_hull_meV_per_atom": 11, "magnetic_order": "none"}, "notes_on_the_results": {"notes": ["Within 1.5 eV of the Fermi level the density of states, per eV and atom and averaged over about 0.1 eV, is highest (1.73) at −0.95 eV. Within 1.5 eV of the Fermi level it is lowest (0.043) at +1.45 eV."]}, "run_times": {"this_property": ["Our DFT code, r²SCAN single point with density of states (8 atoms, 352 k-points, 2,520-point k-mesh for the density of states): 24 s on 16 vCPUs (AMD EPYC)."]}}